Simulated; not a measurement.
{"formula": "HfTiFe2", "space_group": "Fm-3m", "property": "relaxed structure and formation energy", "method": {"name": "r²SCAN", "program": "dft", "known_error": "On alloys and other crystals with few anions or none in our tests, it missed measured formation enthalpies by 0.05 eV per atom and volumes by 1.5% on average. Its competing phases and elements may have used any of our builds. Put on one zero, their energies agreed within 0.13 meV per atom in nine of ten, but about one magnetic run in fifty ended in another state."}, "notes": ["A learned potential took the relaxation's first steps, and DFT finished it. No distortion of lower symmetry was looked for, except any that an order of spins or orbitals brings, so the crystal may be unstable against one.", "The values with spin–orbit coupling rest on a further run, with no atom moved. All the others leave it out.", "The hull is built from a list of measured and predicted phases of these elements, in the same method. Most of those were relaxed by a learned potential and then loosely by DFT, which in a few left the potential's cell as it was.", "In our tests the cohesive energies of 22 transition metals missed by 0.4 eV per atom on average, and a compound carries its elements' errors in proportion.", "The states at the Fermi level are averaged over about 0.1 eV.", "The formation energy is relative to hcp Hf, ω-Ti (lower in r²SCAN than its usual form) and ferromagnetic bcc Fe.", "Our list of phases has no other structure of this formula, so none was compared.", "r²SCAN puts the magnetic metals Cr, Fe and Co too low in energy beside many of their compounds, so one that has been made can seem unstable, most of all where that element is among its competing phases. In our tests, the formation energies of CoSb, Co₂P, Zr₂Co, HfCo₂, FeGe, FeSi and Cr₃Si lay about 0.1 to 0.2 eV per atom above measured ones, but those of Pt's alloys with Cr or Fe (CrPt₃, FePt, FePt₃ and Fe₃Pt) lay about as far below."], "structure": {"cell": {"a": 6.071}, "sites": [["Hf", "4a", 0, 0, 0], ["Ti", "4b", 0.5, 0.5, 0.5], ["Fe", "8c", 0.25, 0.25, 0.25]], "relaxed_in": "r²SCAN", "before_relaxation": {"source": "a calculated one from the Alexandria database", "space_group": "Fm-3m", "cell": {"a": 6.094}, "sites": [["Hf", "4a", 0, 0, 0], ["Ti", "4b", 0.5, 0.5, 0.5], ["Fe", "8c", 0.25, 0.25, 0.25]]}}, "values": {"formation_energy_eV_per_atom": -0.138, "energy_above_hull_meV_per_atom": 72, "cohesive_energy_eV_per_atom": 5.23, "band_gap_eV": 0.0, "states_at_fermi_level_per_eV_per_atom": 0.16, "unenhanced_sommerfeld_coefficient_mJ_per_K2_per_mol_of_atoms": 0.38, "density_g_per_cm3": 10.03, "volume_Å3_per_atom": 13.99, "magnetic_order": "none", "formation_energy_with_spin_orbit_eV_per_atom": -0.147, "band_gap_with_spin_orbit_eV": 0.0, "states_at_fermi_level_with_spin_orbit_per_eV_per_atom": 0.16, "dimensions_of_bonding": 3, "is_polar": false, "nearest_neighbours_Å": {"Hf–Fe": 2.63, "Ti–Fe": 2.63}, "neighbours": {"Hf": "8 Fe at 2.63 Å and 6 Ti at 3.04 Å", "Ti": "8 Fe at 2.63 Å and 6 Hf at 3.04 Å", "Fe": "4 Ti at 2.63 Å, 4 Hf at 2.63 Å and 6 Fe at 3.04 Å"}, "lowest_mixture_of_other_formulas": [{"formula": "TiFe", "space_group": "Pm-3m", "share_of_atoms": 0.5, "formation_energy_eV_per_atom": -0.228, "structure_is_from": "the Materials Project"}, {"formula": "HfFe2", "space_group": "Fd-3m", "share_of_atoms": 0.375, "formation_energy_eV_per_atom": -0.256, "structure_is_from": "the Materials Project"}, {"formula": "Hf", "share_of_atoms": 0.125}], "energy_above_that_mixture_meV_per_atom": 72}, "notes_on_the_results": {"notes": ["This is the lowest state found from 12 collinear starts. With the two compared states relaxed and with the full k-points, the best magnetic state is ferrimagnetic, with moments of up to 1.8 μB, and lies 14.4 meV per Ti or Fe atom higher.", "It has no gap, as the valence and conduction bands overlap, by at least 0.32 eV.", "With spin–orbit coupling it has no gap, as the valence and conduction bands overlap by at least 0.31 eV. Without it there is none, as they overlap by at least 0.32 eV. The two overlaps come from different k-points, so a change in them needn't all be the coupling's."]}, "run_times": {"relaxation_and_ground_state": ["The learned potential PET-OMat, first guess at the structure, which DFT may not use (4 atoms): 10 s on 4 vCPUs (AMD EPYC).", "r²SCAN single point, 14 runs: from 5 s (4 atoms, 8×8×8 k-mesh, light settings) to 24 s (8 atoms, 256 k-points, spin-polarised, light settings) on 4 vCPUs (AMD EPYC), summing to 3.0 min.", "r²SCAN relaxation, 3 runs (4 atoms): from 7 s (9×9×9 k-mesh, 4 steps) to 16 s (9×9×9 k-mesh, spin-polarised, 5 steps) on 4 vCPUs (AMD EPYC), summing to 37 s.", "r²SCAN relaxation (4 atoms, 15×15×15 k-mesh, spin-polarised, 7 steps): 13 s on 16 vCPUs (AMD EPYC).", "r²SCAN single point (4 atoms, 8×8×8 k-mesh, spin-polarised, light settings): 7 s on 4 vCPUs (AMD EPYC).", "r²SCAN single point with band energies, 4 runs (4 atoms, 9×9×9 k-mesh): from 4 s (bands at 13 k-points) to 11 s (bands at 416 k-points) on 4 vCPUs (AMD EPYC), summing to 28 s.", "r²SCAN single point with density of states (4 atoms, 14×14×14 k-mesh): 11 s on 4 vCPUs (AMD EPYC).", "r²SCAN+SOC single point with density of states (4 atoms, 14×14×14 k-mesh): 12 s on 16 vCPUs (AMD EPYC).", "r²SCAN+SOC single point with band energies (4 atoms, 14×14×14 k-mesh, bands at 8 k-points): 16 s on 4 vCPUs (AMD EPYC).", "Together these used 26 vCPU-minutes."]}}